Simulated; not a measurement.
{"formula": "C6H8Cl8N4Pt", "space_group": "Pnnm", "property": "electric field gradients and quadrupole couplings", "method": {"name": "r²SCAN+rVV10", "program": "dft", "known_error": "In our tests on 74 crystals, 83 quadrupole couplings of various elements lay typically 10% from the measured ones, and within 25% four times in five, though small ones can be far off."}, "notes": ["The gradients are for atoms at rest. Vzz is the tensor's principal value of largest size. A coupling is the size of eQVzz/h, for the isotope's tabulated quadrupole moment Q (Stone, IAEA, INDC(NDS)-0833, 2021). A site's number counts its element's sites in the structure's order.", "Spin–orbit coupling is left out, which can move the gradients at and beside Pt. In our tests it moved some heavy elements' by next to nothing, and Bi's in Bi₂Se₃ by over half.", "Our tests had no ²H, and no ¹⁴N in a molecule. Where water or a CH₃, NH₃ or NH₄ group turns, a measured coupling is an average, and can be far smaller.", "The remaining notes are on the crystal's structure and ground state.", "In a crystal of molecules, the gap in r²SCAN+rVV10 was typically 35 to 45% narrower than by G₀W₀ in our tests.", "With spin–orbit coupling a gap in r²SCAN+rVV10 is usually too narrow, so it needn't be nearer the real one than the gap without."], "values": {"sites": {"Pt": {"Vzz_1e21_V_per_m2": null}, "C1": {"Vzz_1e21_V_per_m2": 1.29, "asymmetry": 0.3}, "C2": {"Vzz_1e21_V_per_m2": -2.82, "asymmetry": 0.38}, "C3": {"Vzz_1e21_V_per_m2": -2.65, "asymmetry": 0.49}, "N1": {"Vzz_1e21_V_per_m2": -4.12, "asymmetry": 0.73, "isotope": "14N", "quadrupole_coupling_size_MHz": 2.04, "highest_NQR_line_MHz": 1.9}, "N2": {"Vzz_1e21_V_per_m2": -4.6, "asymmetry": 0.53, "isotope": "14N", "quadrupole_coupling_size_MHz": 2.27, "highest_NQR_line_MHz": 2.01}, "H1": {"Vzz_1e21_V_per_m2": 2.99, "asymmetry": 0.14, "isotope": "2H", "quadrupole_coupling_size_MHz": 0.207, "highest_NQR_line_MHz": 0.162}, "H2": {"Vzz_1e21_V_per_m2": 2.99, "asymmetry": 0.09, "isotope": "2H", "quadrupole_coupling_size_MHz": 0.207, "highest_NQR_line_MHz": 0.16}, "H3": {"Vzz_1e21_V_per_m2": 3.35, "asymmetry": 0.14, "isotope": "2H", "quadrupole_coupling_size_MHz": 0.231, "highest_NQR_line_MHz": 0.181}, "H4": {"Vzz_1e21_V_per_m2": 2.9, "asymmetry": 0.08, "isotope": "2H", "quadrupole_coupling_size_MHz": 0.2, "highest_NQR_line_MHz": 0.154}, "Cl1": {"Vzz_1e21_V_per_m2": 39.9, "asymmetry": 0.11, "Vzz_axis": "towards a neighbouring C", "isotope": "35Cl", "quadrupole_coupling_size_MHz": 78.8, "highest_NQR_line_MHz": 39.5}, "Cl2": {"Vzz_1e21_V_per_m2": 26.8, "asymmetry": 0.13, "Vzz_axis": "towards a neighbouring Pt", "isotope": "35Cl", "quadrupole_coupling_size_MHz": 53.0, "highest_NQR_line_MHz": 26.6}, "Cl3": {"Vzz_1e21_V_per_m2": 27.8, "asymmetry": 0.06, "Vzz_axis": "towards a neighbouring Pt", "isotope": "35Cl", "quadrupole_coupling_size_MHz": 54.8, "highest_NQR_line_MHz": 27.4}}}, "structure": {"cell": {"a": 7.508, "b": 15.422, "c": 6.804}, "sites": [["Pt", "2a", 0, 0, 0], ["C", "4g", 0.2441, 0.3167, 0], ["C", "4g", 0.4419, 0.2107, 0], ["C", "4g", 0.4688, 0.7126, 0], ["N", "4g", 0.2633, 0.2308, 0], ["N", "4g", 0.4053, 0.3522, 0], ["H", "4g", 0.1581, 0.1884, 0], ["H", "4g", 0.3289, 0.6981, 0], ["H", "4g", 0.4296, 0.417, 0], ["H", "4g", 0.4878, 0.1446, 0], ["Cl", "4g", 0.0499, 0.3697, 0], ["Cl", "4g", 0.115, 0.8592, 0], ["Cl", "8h", 0.2064, 0.0371, 0.2414]], "relaxed_in": "r²SCAN+rVV10", "starting_structure": "a measured one from the Crystallography Open Database"}, "ground_state": {"method": "r²SCAN+rVV10", "program": "dft", "energy_above_hull_meV_per_atom": 136, "magnetic_order": "none"}, "notes_on_the_results": {"notes": ["In 10²¹ V/m², Vzz comes out as +4.75 (asymmetry 0.23) at Pt. That isn't given as a value, since it's what is left of large parts that cancel, on which our codes have disagreed.", "By Löwdin's projections, Cl1's p orbital along the axis of Vzz holds 1.20 electrons, and the two across it 1.91 each on average; Cl2's p orbital along the axis of Vzz holds 1.53 electrons, and the two across it 1.96 each on average; Cl3's p orbital along the axis of Vzz holds 1.52 electrons, and the two across it 1.97 each on average. These counts move charge from anions to cations, so they compare only between sites with like neighbours, and to about 0.03 electron. In our tests such counts followed large changes of a gradient, but not always those of about 10%."]}, "run_times": {"this_property": ["r²SCAN+rVV10 single point with electric field gradients (54 atoms, 48 k-points): 26 s on 16 vCPUs (Intel Xeon).", "r²SCAN+rVV10 single point (54 atoms, 48 k-points): 45 s on 16 vCPUs (Intel Xeon).", "Together these used 19 vCPU-minutes."]}}